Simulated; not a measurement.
{"formula": "Ge3SiO8", "space_group": "P3_221", "property": "large polarons", "method": {"name": "r²SCAN, by Fröhlich's model and Feynman's solution of it, from the band masses, the Born charges and the vibrations at Γ", "program": "dft", "known_error": "In our tests on six simple semiconductors and halides, the electrons' coupling lay within 20% of the value that follows from measurements in five (listed by Devreese, arXiv:cond-mat/0004497) and was half of it in CuCl (whose measured phonon we took from memory), and holes, edges of d or f bands and compounds of Pb, Bi or Po weren't tested."}, "notes": ["Masses are in electron masses, at the polar phonons' energy from each band edge, and α is the Fröhlich coupling. The model leaves out short-range forces, which can trap a carrier whatever its α.", "Here k is in the reciprocal vectors of the cell that is given.", "The remaining notes are on the crystal's structure and ground state.", "The gap in r²SCAN is typically 20 to 30% too narrow, by our tests."], "values": {"electron_frohlich_coupling": 1.71, "electron_polaron_binding_meV": 132, "electron_polaron_mass_m_e": 0.66, "hole_frohlich_coupling": null, "hole_polaron_binding_meV": null, "hole_polaron_mass_m_e": null, "mean_longitudinal_polar_phonon_meV": 76}, "structure": {"cell": {"a": 9.944, "c": 5.6}, "sites": [["Ge", "3a", 0.2703, 0, "2/3"], ["Ge", "6c", 0.2274, 0.73, 0.0142], ["Si", "3a", 0.7774, 0, "2/3"], ["O", "6c", 0.0523, 0.7101, 0.109], ["O", "6c", 0.0579, 0.1987, 0.0944], ["O", "6c", 0.1476, 0.4494, 0.4339], ["O", "6c", 0.1943, 0.5485, 0.9233]], "relaxed_in": "r²SCAN", "starting_structure": "an ordered model of a disordered alloy, made by putting other elements into a structure from the Materials Project or the Crystallography Open Database and relaxing it with the learned potential PET-OMat"}, "ground_state": {"method": "r²SCAN", "program": "dft", "energy_above_hull_meV_per_atom": 51, "magnetic_order": "none"}, "notes_on_the_results": {"notes": ["ε∞ is 2.79 and ε₀ is 5.55, and 1/ε∞ − 1/ε₀, as a mean over directions, is 0.179. The longitudinal polar modes that screen most lie between 35 and 135 meV. One mean stands for them only roughly.", "Electrons, at Γ: the conductivity mass is 0.48, and α uses ⟨√m⟩² = 0.47. Summed over the polar modes, α is 1.71, and with a mean phonon of 76 meV the length √(ħ/2mω) is 10.4 Å. The polaron is bound by 132 meV, and its mass is 0.66.", "Holes, at K: the conductivity mass is 18, and α uses ⟨√m⟩² = 18. Summed over the polar modes, α is 10.57, and with a mean phonon of 75 meV the length √(ħ/2mω) is 1.7 Å. The polaron is bound by 1110 meV, and its mass is 4600. With the band's anisotropy, the coupling adds to the polaron's mass, to first order, as α = 15.25 would in a round band. By direction and band, the masses run from about 3.6 to 51 or more, so one mass stands for them only roughly. The polaron's binding and mass are unsure, since so strongly coupled a carrier may well trap itself and hop, which a large polaron's model doesn't describe. Many carriers would lie further from the edge than the band was followed, so the conductivity mass and the polaron's mass are rough. None of these numbers for the holes counts as a value, since in r²SCAN another valley at a point near k = (0, 0, 0.47), or a flat stretch of the band, lies within 0.05 eV of their edge, and the model leaves that out.", "Each band within 0.12 eV of an edge is calculated out to 0.4 Å⁻¹ from it, and interpolated smoothly between the calculated directions. The conductivity mass is from the carriers' mean squared speed in those bands, by Boltzmann's weights. Their kT is set to two fifths of the phonons' energy, so that a parabolic band's current would be carried at that energy.", "For the coupling and the range of masses, a band is taken as a parabola in each direction, which understates α and the polaron's mass where it flattens further out. Where it doesn't reach the phonons' energy, the parabola is fitted where it comes nearest to that, and is rough. In the coupling, a split-off band counts by its Boltzmann factor at 300 K, or is left out if it's over 0.04 eV away and flat in some direction. A polaron's mass is the conductivity mass times the factor that Feynman's whole solution gives for the ellipsoid that best fits its band."]}, "run_times": {"this_property": ["r²SCAN DFPT Γ-point phonons, permittivity and Born charges with their ground state (36 atoms, 36 k-points, 36-point k-mesh for the density and further k-points of its own for the field's response): 3.3 min on 16 vCPUs (AMD EPYC).", "r²SCAN single point with band energies, 3 runs (36 atoms, 36 k-points): from 9 s (bands at 6 k-points) to 51 s (bands at 71 k-points) on 16 vCPUs (AMD EPYC), summing to 88 s.", "r²SCAN single point with band energies, 3 runs (36 atoms, 36 k-points): from 25 s to 36 s (both of those: bands at 3 k-points) on 4 vCPUs (AMD EPYC), summing to 94 s.", "Together these used 83 vCPU-minutes."]}}